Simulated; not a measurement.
{"series": "The Σ9 (221)[1-10] symmetric tilt boundary in fcc crystals", "what_changes": "the crystal", "about": "These values are gathered from the members' own records, and the series may have further members that aren't given here. A pair of members is compared in the methods that have both. The methods disagree on it if two put it in opposite orders, each by more than any stated margin, and it's otherwise too close to tell if one is within that margin. Signs are counted likewise. A percentage is null where the mean size is within the margin. Agreement between methods doesn't show that they're right.", "quantities": [{"quantity": "the boundary's energy, in J/m²", "methods_and_checks": [{"for": ["Ag", "Al", "Au", "Cu", "Ir", "Rh"], "about": "DFT at 0 K in the DFT code, on the lowest form that a search with potentials found, but for any that was set aside. r²SCAN relaxed it, and PBEsol and RPBE are single points, scaled to their own bulk volumes. The parted faces keep the boundary's repeat, with no larger reconstruction, and may keep part of the boundary. This sort missed its lab check, of clean boundaries in metals. The median of three of our higher-energy boundaries stood for a polycrystal. The energies were measured hot, and ours are at 0 K. Works of separation are unchecked."}, {"for": ["Co", "Ni", "Pd", "Pt"], "about": "DFT at 0 K in the DFT code, on the lowest form that a search with potentials found, but for any that was set aside. The parted faces keep the boundary's repeat, with no larger reconstruction, and may keep part of the boundary. This sort missed its lab check, of clean boundaries in metals. The median of three of our higher-energy boundaries stood for a polycrystal. The energies were measured hot, and ours are at 0 K. Works of separation are unchecked."}], "members": [{"member": "Ag", "r²SCAN": 0.464, "PBEsol": 0.569, "RPBE": 0.361}, {"member": "Al", "r²SCAN": 0.585, "PBEsol": 0.518, "RPBE": 0.45}, {"member": "Au", "r²SCAN": 0.301, "PBEsol": 0.422, "RPBE": 0.235}, {"member": "Co"}, {"member": "Cu", "r²SCAN": 0.876, "PBEsol": 0.931, "RPBE": 0.714}, {"member": "Ir", "r²SCAN": 1.286, "PBEsol": 1.424, "RPBE": 1.18}, {"member": "Ni"}, {"member": "Pd"}, {"member": "Pt"}, {"member": "Rh", "r²SCAN": 1.179, "PBEsol": 1.328, "RPBE": 1.069}]}, {"quantity": "the work of separation, in J/m²", "methods_and_checks": [{"for": ["Ag", "Al", "Au", "Cu", "Ir", "Rh"], "about": "DFT at 0 K in the DFT code, on the lowest form that a search with potentials found, but for any that was set aside. r²SCAN relaxed it, and PBEsol and RPBE are single points, scaled to their own bulk volumes. The parted faces keep the boundary's repeat, with no larger reconstruction, and may keep part of the boundary. This sort missed its lab check, of clean boundaries in metals. The median of three of our higher-energy boundaries stood for a polycrystal. The energies were measured hot, and ours are at 0 K. Works of separation are unchecked."}, {"for": ["Co", "Ni", "Pd", "Pt"], "about": "DFT at 0 K in the DFT code, on the lowest form that a search with potentials found, but for any that was set aside. The parted faces keep the boundary's repeat, with no larger reconstruction, and may keep part of the boundary. This sort missed its lab check, of clean boundaries in metals. The median of three of our higher-energy boundaries stood for a polycrystal. The energies were measured hot, and ours are at 0 K. Works of separation are unchecked."}], "members": [{"member": "Ag", "r²SCAN": 1.58, "PBEsol": 1.69, "RPBE": 0.89}, {"member": "Al", "r²SCAN": 1.55, "PBEsol": 1.7, "RPBE": 1.27}, {"member": "Au", "r²SCAN": 1.64, "PBEsol": 1.81, "RPBE": 0.94}, {"member": "Co"}, {"member": "Cu", "r²SCAN": 2.66, "PBEsol": 2.78, "RPBE": 1.83}, {"member": "Ir", "r²SCAN": 4.45, "PBEsol": 4.71, "RPBE": 3.59}, {"member": "Ni"}, {"member": "Pd"}, {"member": "Pt"}, {"member": "Rh", "r²SCAN": 3.84, "PBEsol": 4.14, "RPBE": 3.0}]}, {"quantity": "the excess volume, in Å³/Å²", "methods_and_checks": [{"for": ["Ag", "Al", "Au", "Cu", "Ir", "Rh"], "about": "DFT at 0 K in the DFT code, on the lowest form that a search with potentials found, but for any that was set aside. r²SCAN relaxed it, and PBEsol and RPBE are single points, scaled to their own bulk volumes. The parted faces keep the boundary's repeat, with no larger reconstruction, and may keep part of the boundary. This sort missed its lab check, of clean boundaries in metals. The median of three of our higher-energy boundaries stood for a polycrystal. The energies were measured hot, and ours are at 0 K. Works of separation are unchecked."}, {"for": ["Co", "Ni", "Pd", "Pt"], "about": "DFT at 0 K in the DFT code, on the lowest form that a search with potentials found, but for any that was set aside. The parted faces keep the boundary's repeat, with no larger reconstruction, and may keep part of the boundary. This sort missed its lab check, of clean boundaries in metals. The median of three of our higher-energy boundaries stood for a polycrystal. The energies were measured hot, and ours are at 0 K. Works of separation are unchecked."}], "members": [{"member": "Ag", "r²SCAN": 0.3}, {"member": "Al", "r²SCAN": 0.42}, {"member": "Au", "r²SCAN": 0.35}, {"member": "Co"}, {"member": "Cu", "r²SCAN": 0.25}, {"member": "Ir", "r²SCAN": 0.3}, {"member": "Ni"}, {"member": "Pd"}, {"member": "Pt"}, {"member": "Rh", "r²SCAN": 0.27}]}]}